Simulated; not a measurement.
{"formula": "AgInS2", "space_group": "I-42d", "property": "quasiparticle band gap", "method": {"name": "G₀W₀ from r²SCAN with the DFT code's correction for the incomplete basis, without phonons or spin–orbit coupling, but for the values that name the coupling", "program": "The DFT code, with the basis correction from", "known_error": "In our tests on 29 compounds of Ag, G₀W₀ from r²SCAN with the basis correction and the self-energy's diagonal alone missed 16 measured band gaps by 0.2 eV on average (by 7% in the median) and by 0.4 at worst, and was too wide in 4 and too narrow in 12. It lay from 0.27 eV below to 0.70 eV above the 13 measured optical gaps, which excitons can lower, and differed from them by 9% in the median. Spin–orbit coupling was included in those tests."}, "notes": ["For the gap with spin–orbit coupling, each band edge is moved as the coupling moves it in r²SCAN."], "structure": {"cell": {"a": 5.898, "c": 11.327}, "sites": [["Ag", "4a", 0, 0, 0], ["In", "4b", 0, 0, 0.5], ["S", "8d", 0.2619, 0.25, 0.125]], "relaxed_in": "r²SCAN", "starting_structure": "a measured one from the Crystallography Open Database"}, "values": {"band_gap_eV": 1.71, "gap_type": "direct", "valence_top_at": "Γ", "conduction_bottom_at": "Γ", "least_direct_gap_eV": 1.71, "numerical_error_eV": 0.26, "quasiparticle_weight_at_valence_top": 0.74, "quasiparticle_weight_at_conduction_bottom": 0.78, "gap_between_the_same_states_in_r²SCAN_eV": 0.82, "gap_between_the_same_states_with_bare_exchange_eV": 7.5, "band_gap_with_spin_orbit_eV": 1.7, "least_direct_gap_with_spin_orbit_eV": 1.7}, "measured": ["The measured band gap is 1.87 eV, at room temperature, taken here to be of the form with space group I-42d (quoted by Baimuratov et al., arXiv:1904.04016, 2019).", "A measured gap includes the effects of vibrations and of spin–orbit coupling, which usually narrow it, and an optical one is lower again by the exciton's binding. Where the gap is indirect, a value that isn't said to be direct or indirect may be the lowest direct gap.", "Measured: band gap 1.87 eV (tetragonal chalcopyrite).", "Measured: band gap 1.9 eV (chalcopyrite, direct, at unspecified low temperature, electroreflectance).", "Measured: band gap 1.9 eV (chalcopyrite, 298 K, low-temperature form).", "Measured: band gap 1.87 eV (chalcopyrite, direct).", "Measured: band gap 1.87 eV (300 K)."], "ground_state": {"method": "r²SCAN", "program": "dft", "energy_above_hull_meV_per_atom": 0, "band_gap_eV": 0.82, "magnetic_order": "none"}, "notes_on_the_results": {"notes": ["On 64 k-points, with the screening and the empty bands cut off at 100 eV, G₀W₀'s gap is an unconverged 1.28 eV between the final edge states. Extrapolating the mesh, from 32 and 64 points, changes that by +0.07 eV. The DFT code's own correction for the incomplete basis, taken from two further runs on that finer mesh, one without it and one with it and with the program's own choice of bands and screening cutoff, changes it by +0.37 eV. The numerical error is about ±0.26 eV, mostly from the basis. The basis's share of that error isn't measured for this crystal, but is taken as 40% of the correction, and at least 0.25 eV.", "The compact d levels of Ag converge very slowly with the basis in GW, so where they form a band edge, the gap rests on the DFT code's correction for that basis, and may be off by a few tenths of an eV.", "Spin–orbit coupling changes r²SCAN's gap by under 0.02 eV.", "As is usual, this G₀W₀ takes only the self-energy's diagonal, and linearises the quasiparticle equation. The weights Z are from the runs without the basis correction.", "The DFT code gives the quasiparticle levels and their correction for the basis, and our own scripts extrapolate them in k-points and interpolate them onto a denser mesh of k-points."]}, "run_times": {"this_property": ["G₀W₀@r²SCAN quasiparticle energies with their ground state (8 atoms, 32 k-points, 491 bands, 100 eV screening cutoff): 2.2 min on 4 vCPUs (AMD EPYC).", "G₀W₀@r²SCAN quasiparticle energies with their ground state (8 atoms, 4×4×4 k-mesh, 491 bands, 100 eV screening cutoff): 5.7 min on 16 vCPUs (Intel Xeon).", "r²SCAN single point with band energies, 2 runs (8 atoms, 147 k-points): 5 s (bands at 1 k-point) and 13 s (bands at 10 k-points) on 4 vCPUs.", "G₀W₀@r²SCAN quasiparticle energies without the basis correction, with their ground state (8 atoms, 4×4×4 k-mesh, 491 bands, 100 eV screening cutoff): 55 s on 4 vCPUs (Intel Xeon).", "G₀W₀@r²SCAN quasiparticle energies with the basis correction, with their ground state (8 atoms, 4×4×4 k-mesh, 294 bands, 100 eV screening cutoff): 48 s on 4 vCPUs (Intel Xeon).", "r²SCAN+SOC single point with band energies (8 atoms, 75 k-points, with a search for the band edges): 43 s on 16 vCPUs (AMD EPYC).", "Together these used 2.0 vCPU-hours."]}}